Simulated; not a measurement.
{"formula": "LaNiO2", "space_group": "P4/mmm", "property": "phonon spectrum", "method": {"name": "harmonic phonons by finite displacements in r²SCAN+U", "program": "The DFT code for the forces and phonopy 4.13 for the interpolation, with our own scripts for the force constants and sums", "known_error": "In our tests on crystals that r²SCAN makes magnetic metals, the highest optical frequency at Γ, without any longitudinal shift, was typically 4% from the measured one and at worst 19% (12 crystals), but it gave a stable ferromagnet (hcp Co) a large imaginary mode in two programs."}, "notes": ["The force constants are from frozen waves at 6 distinct wavevectors, on a superlattice that is at least 6 Å across. The softest waves were calculated again with more k-points.", "The electrons are smeared by 0.15 eV, which weakens any anomaly that comes from the Fermi surface.", "On a superlattice under 10 Å across the displacements may be off by 5% or more, since it has few of the long waves on which they rest.", "The sums over the modes are given whether or not the crystal survives to each temperature, and leave out anharmonicity, thermal expansion, the electrons' part and the spins' part.", "The k-points can move a metal's low modes far: in our tests a denser mesh raised one by half in one metal, and made a large imaginary one real in another.", "The spectrum is that of this magnetic state, and weak moments that the real metal lacks could hide an instability.", "An instability that the Fermi surface causes between the calculated wavevectors could be missed, as could a weak one to a uniform strain.", "The Debye temperature is that of a Debye spectrum with the same mean frequency, and can lie far from the usual one, which rests on the sound waves.", "The dispersion's lines are in the reciprocal axes of the conventional cell, and run from Γ up to the wave that doubles the primitive cell. A point with * is interpolated, which is least sure for the lowest branches, and can make a real mode imaginary. On a superlattice under 10 Å across, a low mode with * can be off by half or more, as one was in our test of HfVGe.", "The remaining notes are on the crystal's structure and ground state.", "r²SCAN+U can choose the wrong magnetic order, or give one to a crystal that really has none."], "caution": "Some of these results are doubtful; see the notes after them.", "values": {"has_imaginary_modes": false, "highest_frequency_cm-1": 607, "optical_frequencies_at_gamma_cm-1": [115, 144, 144, 172, 250, 271, 271, 551, 551], "frequencies_at_zone_boundary_cm-1": {"A": [53, 104, 104, 116, 183, 220, 220, 274, 274, 330, 356, 607], "X": [60, 88, 121, 127, 165, 166, 247, 262, 266, 426, 473, 545], "R": [65, 79, 119, 179, 188, 250, 250, 299, 308, 317, 512, 543], "Z": [69, 69, 99, 139, 139, 230, 284, 327, 327, 375, 548, 548], "M": [78, 145, 145, 156, 182, 224, 224, 278, 278, 360, 491, 590]}, "dispersion_cm-1": {"(ζ, 0, 0)": {"ζ = 0": [0, 0, 0, 115, 144, 144, 172, 250, 271, 271, 551, 551], "ζ = 1/8*": [25, 37, 65, 116, 145, 158, 175, 249, 268, 297, 542, 550], "ζ = 1/4*": [44, 66, 105, 117, 151, 177, 197, 252, 261, 354, 518, 548], "ζ = 3/8*": [56, 83, 120, 122, 161, 170, 241, 252, 261, 405, 489, 546], "ζ = 1/2": [60, 88, 121, 127, 165, 166, 247, 262, 266, 426, 473, 545]}, "(ζ, ζ, 0)": {"ζ = 0": [0, 0, 0, 115, 144, 144, 172, 250, 271, 271, 551, 551], "ζ = 1/8*": [35, 47, 86, 117, 155, 165, 180, 248, 271, 315, 529, 555], "ζ = 1/4*": [63, 92, 119, 125, 185, 199, 221, 241, 260, 404, 471, 566], "ζ = 3/8*": [76, 129, 137, 144, 201, 217, 230, 252, 263, 402, 469, 582], "ζ = 1/2": [78, 145, 145, 156, 182, 224, 224, 278, 278, 360, 491, 590]}, "(0, 0, ζ)": {"ζ = 0": [0, 0, 0, 115, 144, 144, 172, 250, 271, 271, 551, 551], "ζ = 1/8*": [30, 30, 79, 127, 143, 143, 192, 268, 279, 279, 551, 551], "ζ = 1/4*": [52, 52, 107, 141, 141, 171, 235, 300, 300, 314, 550, 550], "ζ = 3/8*": [65, 65, 103, 139, 139, 215, 271, 319, 319, 358, 548, 548], "ζ = 1/2": [69, 69, 99, 139, 139, 230, 284, 327, 327, 375, 548, 548]}}, "density_of_states": {"bin_width_cm-1": 40, "percent_of_modes": [0, 6, 15, 11, 11, 11, 15, 5, 5, 3, 3, 3, 3, 5, 4, 0]}, "mean_frequency_cm-1": 252, "mean_frequency_by_element_cm-1": {"La": 116, "Ni": 203, "O": 343}, "debye_temperature_of_the_mean_frequency_K": 483, "widest_gap_cm-1": 0, "zero_point_energy_meV_per_atom": 46.8, "vibrational_free_energy_meV_per_atom": {"50 K": 46, "100 K": 44, "200 K": 30, "298 K": 7, "600 K": -103, "1000 K": -307}, "vibrational_entropy_J_per_K_mol_atoms": {"50 K": 2.1, "100 K": 7.7, "200 K": 18.3, "298 K": 26.4, "600 K": 42.5, "1000 K": 54.9}, "isochoric_heat_capacity_J_per_K_mol_atoms": {"50 K": 4.8, "100 K": 11.6, "200 K": 18.7, "298 K": 21.6, "600 K": 24.0, "1000 K": 24.6}, "isochoric_specific_heat_at_298_K_J_per_g_K": 0.376, "mean_on_site_force_constant_N_per_m": {"La": 127, "Ni": 180, "O": 128}, "rms_displacement_along_one_axis_at_298_K_Å": {"La": 0.076, "Ni": 0.077, "O": 0.088}, "rms_displacement_along_one_axis_at_0_K_Å": {"La": 0.035, "Ni": 0.042, "O": 0.061}, "rms_displacement_by_axis_at_298_K_Å": {"La": {"c": 0.066, "perpendicular to c": 0.081}, "Ni": {"c": 0.101, "perpendicular to c": 0.062}, "O": {"c": 0.101, "perpendicular to c": 0.08}}}, "structure": {"cell": {"a": 3.984, "c": 3.339}, "sites": [["La", "1a", 0, 0, 0], ["Ni", "1d", 0.5, 0.5, 0.5], ["O", "2e", 0, 0.5, 0.5]], "relaxed_in": "r²SCAN+U (U = 2.4 eV on Ni)", "starting_structure": "a calculated one from the Materials Project"}, "ground_state": {"method": "r²SCAN+U", "program": "dft", "energy_above_hull_meV_per_atom": 230, "magnetic_order": "antiferromagnetic"}, "notes_on_the_results": {"notes": ["The zone's boundary is listed only where a wave doubles the cell. The softest mode there has 100% of its kinetic energy on O, and moves the atoms mostly perpendicular to c. O moves furthest.", "The spectrum has no gap wider than 6 cm⁻¹.", "It's calculated as a metal, without LO–TO splitting, so if the real crystal has a gap, the top of each band of modes may be too low.", "The forces are those of its calculated antiferromagnetic order at 0 K.", "The remaining notes are on the crystal's structure and ground state.", "The lowest calculated mixture of competing phases rests on the fitted energy of Ni, with which that metal's compounds are usually off by 0.1 eV for each of its atoms, and seldom by over 0.3. Alloys and other metal-rich compounds of Ni are left out in r²SCAN+U, and one of them might lower the mixture.", "The crystal comes out as a metal with its U, which suits insulators: a U favours moments, and an order of charges or orbitals that would open a gap can be missed."]}, "run_times": {"this_property": ["r²SCAN+U single point, 19 runs (spin-polarised): from 16 s (8 atoms, 1,200 k-points) to 3.0 min (16 atoms, 600 k-points) on 16 vCPUs (AMD EPYC), summing to 28 min.", "r²SCAN+U single point, 2 runs (16 atoms, 1,400 k-points, spin-polarised): 2.5 to 2.8 min each on 32 vCPUs (AMD EPYC).", "phonopy, phonon spectrum and thermal properties from given force constants (4 atoms): 2 s on 4 vCPUs (AMD EPYC).", "phonopy, phonon density of states from given force constants (4 atoms): 1 s on 4 vCPUs (AMD EPYC).", "phonopy, phonon dispersion from given force constants (4 atoms): 2 s on 4 vCPUs (AMD EPYC).", "Together these used 10 vCPU-hours."]}}